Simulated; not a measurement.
{"formula": "GeSb2Te4", "space_group": "R3m", "property": "point defect", "of": {"defect": "Sn on Sb's site", "site": ["Sb", "3a", 0, 0, 0.5739]}, "method": {"name": "DD-RSH-CAM supercell at one k-point, with the atoms held where r²SCAN+rVV10 left them after a search in PBEsol, and corrected for its size", "program": "VASP 6.6.1, with our DFT code for the band gap and the permittivities, and pydefect 0.10.1 for the correction", "known_error": "Seventeen donors' levels were 0.19 eV from measured ones on average, but the six deeper than 0.1 eV were 0.4 off and the worst 1.7."}, "notes": ["Those differ slightly, which adds to the error of any difference between the runs, and can by itself fail a check.", "Only the nearest neighbours are listed, so longer bonds may be left out.", "A shallow level's depth isn't the hybrid's own, since the model takes its mass and permittivity from the study in r²SCAN.", "The remaining notes are on the crystal's structure and ground state.", "Without spin–orbit coupling, a narrow gap in r²SCAN+rVV10 of a compound of Sb, Te, Hg or Tl can be too wide as well as too narrow.", "With spin–orbit coupling a gap in r²SCAN+rVV10 is usually too narrow, so it needn't be nearer the real one than the gap without."], "caution": "Some of these results are doubtful; see the notes after them.", "values": {"host_band_gap_eV": 0.34, "stable_charges": [0, -1], "transition_levels": [{"charges": "0/-1", "above_valence_band_eV": 0.0, "below_conduction_band_eV": 0.34, "kind": "shallow acceptor"}]}, "structure": {"cell": {"a": 4.243, "c": 41.948}, "sites": [["Ge", "3a", 0, 0, 0], ["Sb", "3a", 0, 0, 0.1452], ["Sb", "3a", 0, 0, 0.5739], ["Te", "3a", 0, 0, 0.2821], ["Te", "3a", 0, 0, 0.4379], ["Te", "3a", 0, 0, 0.7], ["Te", "3a", 0, 0, 0.8603]], "relaxed_in": "r²SCAN+rVV10", "starting_structure": "a calculated one from the Materials Project"}, "ground_state": {"method": "r²SCAN+rVV10", "program": "our DFT code", "energy_above_hull_meV_per_atom": 15, "magnetic_order": "none"}, "notes_on_the_results": {"notes": ["Charges from +1 to −1 were calculated, in a supercell of 49 atoms whose images lie 11.2 Å apart. There, at one mean-value k-point, away from Γ, VASP relaxed nine defect structures with PBEsol, and then, with r²SCAN+rVV10, the best at each charge that the defect held. A relaxation stops, often at its first step in the second functional, once it is predicted to gain under 4 meV more in the first or 8 meV in the second, and that gain is counted. One that runs out of steps may have up to 50 meV left. The size correction (after Kumagai and Oba) uses a static permittivity of 34 to 156 by axis, from our DFT code's perturbation theory with r²SCAN. That functional gives this crystal a direct gap of only 0.25 eV, so the permittivity is a rough one, from a coarse k-mesh that avoids the points of high symmetry. Of two sites it is on the one that is lowest at a charge of −1, by 0.02 eV in PBEsol. Its other charges were started only there, and on another site its levels may differ.", "VASP then ran DD-RSH-CAM on two of the defect's structures and on the perfect cell, with the atoms held. Those are the states that were stable in r²SCAN or might become so, and the hybrid hasn't tested any other charge. The valence-band top is the perfect cell's highest level, moved by r²SCAN's step from its k-point to the true top, and the gap of 0.3 eV is DD-RSH-CAM's by our DFT code. Spin–orbit coupling is left out, and may narrow that gap by up to a few tenths of an eV. DD-RSH-CAM's share of exact exchange falls from 100% at short range to 2% at long range, which is the inverse of the crystal's electronic permittivity, and is half way between at 0.4 Å.", "As the Fermi level rises through the gap, the defect's charge goes from 0 to −1. (0/−1) is shallow: no deeper state of its hole was found, and a hydrogen-like model with a calculated band mass of 0.24 free-electron masses binds it by under 0.01 eV. No positive state was found to be stable in the gap.", "Counting from the valence-band top, the study from r²SCAN+rVV10's energies, in HSE06's gap of 0.4 eV, has (0/−1) shallow, under 0.01 eV from the valence-band top by a hydrogen-like model.", "At a charge of −1, it has 6 Te at 3.06 to 3.17 Å, where Sb had 6 Te at 3.00 to 3.14 Å.", "In DD-RSH-CAM some of the charge is in a band at a charge of 0, so that state is left out.", "These further numbers aren't settled. A state at a charge of 0 isn't counted, since some of the charge is in a band. If it is counted, then by DD-RSH-CAM's own states, at 0 and −1, (0/−1) lies 0.25 eV inside the valence band. The energy of so spread a hole depends on the cell. At its one k-point, the perfect crystal's highest filled level lies 0.30 eV below the valence-band top, and the hole gains up to 0.04 eV by exchange with itself.", "The remaining notes are on the crystal's structure and ground state.", "Another structure of this formula, one from Alexandria in space group R-3m, lies 7 meV per atom below the crystal."]}, "run_times": {"this_property": ["Our DFT code, r²SCAN DFPT permittivity and Born charges with their ground state (7 atoms, 196 k-points, 1,323-point k-mesh for the density and further k-points of its own for the field's response): 4.5 min on 16 vCPUs (AMD EPYC).", "Our DFT code, RPA@r²SCAN dielectric matrix at one q-point with its ground state (7 atoms, 4 k-points, 909 empty bands, 150 eV screening cutoff): 15 s on 16 vCPUs (AMD EPYC).", "Our DFT code, DD-RSH-CAM single point (7 atoms, 100 k-points): 64 s on 16 vCPUs (AMD EPYC).", "Our DFT code, DD-RSH-CAM's screened stand-in single point with band energies, 6 runs (7 atoms, 100 k-points): from 1.8 min (bands at 3 k-points) to 7.4 min (bands at 19 k-points) on 16 vCPUs (AMD EPYC), summing to 21 min.", "Our DFT code, r²SCAN single point, 2 runs (7 atoms): 5 s (49 k-points) and 8 s (196 k-points) on 4 vCPUs (AMD EPYC 9R45).", "Our DFT code, r²SCAN single point with band energies, 4 runs (7 atoms): from 6 s (121 k-points, bands at 3 k-points) to 14 s (121 k-points, bands at 88 k-points) on 4 vCPUs, summing to 39 s.", "Our DFT code, HSE06 single point with band energies, 2 runs (7 atoms, 100 k-points, bands at 3 k-points): 74 to 80 s each on 16 vCPUs (AMD EPYC).", "Our DFT code, r²SCAN DFPT permittivity and Born charges with their ground state (7 atoms, 49 k-points): 4.8 min on 4 vCPUs (Intel Xeon 6975P-C).", "Our DFT code, r²SCAN DFPT Γ-point phonons with their ground state (7 atoms, 49 k-points): 14 min on 4 vCPUs (AMD EPYC 9R45).", "pydefect, finite-size charge corrections, 9 runs: 2 to 4 s each on 4 vCPUs (AMD EPYC), summing to 25 s.", "Its runs, timed or not, include those on the perfect crystal, and the semilocal search for the defect's structures."]}}